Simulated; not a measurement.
{"formula": "Fr3NaLi2(BO3)2", "space_group": "P-1", "property": "electric field gradients and quadrupole couplings", "method": {"name": "r²SCAN", "program": "dft", "known_error": "In our tests on 74 crystals, 83 quadrupole couplings of various elements lay typically 10% from the measured ones, and within 25% four times in five, though small ones can be far off."}, "notes": ["The gradients are for atoms at rest. Vzz is the tensor's principal value of largest size. A coupling is the size of eQVzz/h, for the isotope's tabulated quadrupole moment Q (Stone, IAEA, INDC(NDS)-0833, 2021). A site's number counts its element's sites in the structure's order.", "We haven't compared a gradient at Fr1, Fr2 and Fr3 with measurement, so the known error doesn't cover it.", "The values leave out spin–orbit coupling.", "The remaining notes are on the crystal's structure and ground state.", "Nearly all the compounds of Fr from which the hull is built are copies of like elements' compounds, so a missing competing phase is likelier than usual.", "The gap in r²SCAN is typically 20 to 30% too narrow, by our tests."], "caution": "Some of these results are doubtful; see the notes after them.", "values": {"sites": {"Fr1": {"Vzz_1e21_V_per_m2": -16.4, "asymmetry": 0.18}, "Fr2": {"Vzz_1e21_V_per_m2": 13.4, "asymmetry": 0.8}, "Fr3": {"Vzz_1e21_V_per_m2": -24.4, "asymmetry": 0.65}, "Na": {"Vzz_1e21_V_per_m2": 1.19, "asymmetry": 0.96, "isotope": "23Na", "quadrupole_coupling_size_MHz": 2.99, "highest_NQR_line_MHz": 1.71}, "Li1": {"Vzz_1e21_V_per_m2": 0.22, "asymmetry": 0.73, "isotope": "7Li", "quadrupole_coupling_size_MHz": 0.211, "highest_NQR_line_MHz": 0.114}, "Li2": {"Vzz_1e21_V_per_m2": 0.22, "asymmetry": 0.95, "isotope": "7Li", "quadrupole_coupling_size_MHz": 0.215, "highest_NQR_line_MHz": 0.123}, "B1": {"Vzz_1e21_V_per_m2": 2.59, "asymmetry": 0.15, "Vzz_axis": "at 89° to its shortest bond (to O)", "isotope": "11B", "quadrupole_coupling_size_MHz": 2.54, "highest_NQR_line_MHz": 1.28}, "B2": {"Vzz_1e21_V_per_m2": 2.58, "asymmetry": 0.06, "Vzz_axis": "at 89° to its shortest bond (to O)", "isotope": "11B", "quadrupole_coupling_size_MHz": 2.53, "highest_NQR_line_MHz": 1.26}, "O1": {"Vzz_1e21_V_per_m2": -5.64, "asymmetry": 0.49, "isotope": "17O", "quadrupole_coupling_size_MHz": 3.49, "highest_NQR_line_MHz": 1.0}, "O2": {"Vzz_1e21_V_per_m2": -5.71, "asymmetry": 0.53, "isotope": "17O", "quadrupole_coupling_size_MHz": 3.54, "highest_NQR_line_MHz": 1.01}, "O3": {"Vzz_1e21_V_per_m2": -5.54, "asymmetry": 0.69, "isotope": "17O", "quadrupole_coupling_size_MHz": 3.43, "highest_NQR_line_MHz": 0.956}, "O4": {"Vzz_1e21_V_per_m2": -5.28, "asymmetry": 0.64, "isotope": "17O", "quadrupole_coupling_size_MHz": 3.27, "highest_NQR_line_MHz": 0.917}, "O5": {"Vzz_1e21_V_per_m2": -6.33, "asymmetry": 0.45, "isotope": "17O", "quadrupole_coupling_size_MHz": 3.92, "highest_NQR_line_MHz": 1.13}, "O6": {"Vzz_1e21_V_per_m2": -5.85, "asymmetry": 0.51, "isotope": "17O", "quadrupole_coupling_size_MHz": 3.62, "highest_NQR_line_MHz": 1.04}}}, "structure": {"cell": {"a": 6.758, "b": 7.441, "c": 10.541, "alpha": 96.89, "beta": 101.1, "gamma": 104.71}, "sites": [["Fr", "2i", 0.151, 0.2685, 0.4257], ["Fr", "2i", 0.2857, 0.7762, 0.3634], ["Fr", "2i", 0.3189, 0.697, 0.0126], ["Na", "2i", 0.1733, 0.1723, 0.0799], ["Li", "2i", 0.2783, 0.399, 0.7441], ["Li", "2i", 0.2991, 0.9083, 0.742], ["B", "2i", 0.1546, 0.1295, 0.8149], ["B", "2i", 0.4674, 0.6871, 0.7268], ["O", "2i", 0.1256, 0.2935, 0.8735], ["O", "2i", 0.1493, 0.9739, 0.8748], ["O", "2i", 0.2055, 0.1242, 0.6915], ["O", "2i", 0.2517, 0.6291, 0.6711], ["O", "2i", 0.4278, 0.1219, 0.2498], ["O", "2i", 0.4325, 0.4449, 0.2348]], "relaxed_in": "r²SCAN", "starting_structure": "a guess, made by putting other elements into another crystal's structure, with its cell estimated from like compounds, by learned potentials and a fit to DFT's volumes"}, "ground_state": {"method": "r²SCAN", "program": "dft", "energy_above_hull_meV_per_atom": 0, "magnetic_order": "none"}, "notes_on_the_results": {"notes": ["By Löwdin's projections, B1's p orbital along the axis of Vzz holds 0.64 electrons, and the two across it 0.66 each on average; B2's p orbital along the axis of Vzz holds 0.66 electrons, and the two across it 0.66 each on average. These counts move charge from anions to cations, so they compare only between sites with like neighbours, and to about 0.03 electron. In our tests an imbalance of under 0.2 electron followed the gradient poorly.", "Where the asymmetry is near 1, Vzz's sign and axis say little."]}, "run_times": {"this_property": ["r²SCAN single point with electric field gradients (28 atoms, 90 k-points): 38 s on 16 vCPUs (Intel Xeon).", "r²SCAN single point (28 atoms, 90 k-points): 38 s on 16 vCPUs (Intel Xeon).", "Together these used 20 vCPU-minutes."]}}